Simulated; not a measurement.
{"formula": "La6CP2", "space_group": "P2_1/c", "property": "electric field gradients and quadrupole couplings", "method": {"name": "r²SCAN+rVV10", "program": "dft", "known_error": "In our tests on 74 crystals, none a known magnet or with a U, 83 quadrupole couplings lay typically 10% from the measured ones, but small ones can be far off, and in four salts with nearly degenerate d orbitals Fe's Mössbauer splittings were mostly 1.6 to 3 times too large."}, "notes": ["The gradients are for atoms at rest. Vzz is the tensor's principal value of largest size. A coupling is the size of eQVzz/h, for the isotope's tabulated quadrupole moment Q (Stone, IAEA, INDC(NDS)-0833, 2021). A site's number counts its element's sites in the structure's order.", "The remaining notes are on the crystal's structure and ground state.", "r²SCAN+rVV10 can give a metal moments that are too large, or that the real one lacks, and can choose the wrong order."], "caution": "Some of these results are doubtful; see the notes after them.", "values": {"sites": {"La1": {"Vzz_1e21_V_per_m2": 11.4, "asymmetry": 0.82, "Vzz_axis": "at 81° to its shortest bond (to C)", "isotope": "139La", "quadrupole_coupling_size_MHz": 56.6, "highest_NQR_line_MHz": 11.3}, "La2": {"Vzz_1e21_V_per_m2": -21.2, "asymmetry": 0.9, "Vzz_axis": "at 15° to its shortest bond (to C)", "isotope": "139La", "quadrupole_coupling_size_MHz": 106, "highest_NQR_line_MHz": 20.7}, "La3": {"Vzz_1e21_V_per_m2": -8.13, "asymmetry": 0.87, "Vzz_axis": "at 18° to its shortest bond (to C)", "isotope": "139La", "quadrupole_coupling_size_MHz": 40.5, "highest_NQR_line_MHz": 7.97}, "C": {"Vzz_1e21_V_per_m2": 0.36, "asymmetry": 0.55}, "P": {"Vzz_1e21_V_per_m2": -1.88, "asymmetry": 0.27}}}, "structure": {"cell": {"a": 6.616, "b": 7.821, "c": 11.581, "beta": 122.63}, "sites": [["La", "4e", 0.1094, 0.0288, 0.2479], ["La", "4e", 0.2021, 0.6986, 0.0568], ["La", "4e", 0.3841, 0.1682, 0.0515], ["C", "2a", 0, 0, 0], ["P", "4e", 0.3195, 0.123, 0.7511]], "relaxed_in": "r²SCAN+rVV10", "starting_structure": "a calculated one from the Alexandria database"}, "ground_state": {"method": "r²SCAN+rVV10", "program": "dft", "energy_above_hull_meV_per_atom": 44, "magnetic_order": "ferromagnetic", "kind_of_order_is_decided_in_this_method": false}, "notes_on_the_results": {"notes": ["The run for the nuclei lost most of the crystal's weak moments, so its values aren't those of the magnetic state.", "At C and P, a coarser mesh of k-points may change the gradient by up to a quarter, or by 0.04 × 10²¹ V/m² where it is small.", "Where the asymmetry is near 1, Vzz's sign and axis say little.", "The remaining notes are on the crystal's structure and ground state.", "The magnetic order is undecided, since a rougher run with opposed spins, which are slight within the atomic spheres, ended near or below parallel spins and wasn't followed up."]}, "run_times": {"this_property": ["r²SCAN+rVV10 single point with electric field gradients, 2 runs (18 atoms, spin-polarised): 4.2 min (180 k-points) and 9.5 min (400 k-points) on 16 vCPUs."]}}